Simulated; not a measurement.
{"formula": "La2MnVO6", "space_group": "P2_1/c", "property": "electronic permittivity and Born charges", "method": {"name": "HSE06 perturbation theory, with the ions held, on the structure from r²SCAN+U (U = 1.7 eV on Mn and 1 eV on V), in its magnetic order", "program": "dft", "known_error": "In our tests of HSE06 on 15 magnetic insulators, beside four in which it gave no value or didn't finish, the electronic permittivity was typically 6% from the measured one, and no crystal's mean error was much over 10%, except in two compounds of Eu, whose values were 20 and 51% too high."}, "notes": ["The indices and the reflectance, at normal incidence, hold well below the gap and above the vibrations, and the polarisability is by Clausius and Mossotti's relation. A single permittivity is a mean over directions, and the single index and the reflectance follow from the mean electronic permittivity. The principal indices are listed lowest first, and the birefringence is their spread.", "Tensors have x along a and y in the plane of a and b, and a Born tensor is that of the atom at its site's listed position, with a row for each direction of the field. An element's sites are numbered in the structure's order.", "The structure's stability wasn't tested in HSE06.", "The remaining notes are on the crystal's structure and ground state.", "In our tests on oxides, the gap in r²SCAN with a U missed measured ones by 0.5 eV on average, and was about as often too wide as too narrow.", "r²SCAN+U can choose the wrong magnetic order, or give one to a crystal that really has none."], "caution": "Some of these results are doubtful; see the notes after them.", "structure": {"cell": {"a": 5.587, "b": 5.614, "c": 9.729, "beta": 125.02}, "sites": [["La", "4e", 0.256, 0.0417, 0.7486], ["Mn", "2a", 0, 0, 0], ["V", "2d", 0.5, 0, 0.5], ["O", "4e", 0.1749, 0.0206, 0.2599], ["O", "4e", 0.2614, 0.6968, 0.0437], ["O", "4e", 0.3537, 0.2246, 0.0467]], "relaxed_in": "r²SCAN+U (U = 1.7 eV on Mn and 1 eV on V)", "starting_structure": "a calculated one from the Materials Project"}, "values": {"electronic_permittivity": 5.38, "refractive_index": 2.32, "principal_refractive_indices": [2.272, 2.337, 2.347], "birefringence": 0.074, "reflectance_below_the_gap": 0.158, "electronic_polarisability_Å3_per_formula_unit": 17.7, "electronic_permittivity_tensor": [[5.45, 0, -0.07], [0, 5.51, 0], [-0.07, 0, 5.18]], "born_charges_e": [{"site": "La", "mean": 4.25, "tensor": [[4.42, -0.25, -0.18], [-0.26, 4.25, 0.06], [0.09, 0.17, 4.07]]}, {"site": "Mn", "mean": 2.64, "tensor": [[2.6, -0.2, 0.2], [0.13, 2.71, 0.07], [-0.16, 0.04, 2.63]]}, {"site": "V", "mean": 5.46, "tensor": [[5.51, -0.3, 0.08], [-0.79, 5.78, -0.06], [-0.52, 0.31, 5.09]]}, {"site": "O1", "mean": -2.73, "tensor": [[-2.63, -0.16, -0.41], [-0.17, -2.16, 0.15], [-0.33, 0.09, -3.39]]}, {"site": "O2", "mean": -2.72, "tensor": [[-3.11, 0.61, 0.25], [0.49, -2.79, -0.06], [0.32, 0.01, -2.25]]}, {"site": "O3", "mean": -2.86, "tensor": [[-2.74, -0.71, 0.2], [-0.79, -3.55, 0.4], [0.27, 0.47, -2.29]]}]}, "ground_state": {"method": "r²SCAN+U", "program": "dft", "energy_above_hull_meV_per_atom": 0, "magnetic_order": "ferromagnetic", "kind_of_order_is_decided_in_this_method": false}, "notes_on_the_results": {"notes": ["Where the gap without exact exchange is narrow or closed, as it is here, HSE06's electronic permittivity can be far off.", "The remaining notes are on the crystal's structure and ground state.", "The magnetic order is undecided, since the lowest states are too close to rank with confidence.", "The gap depends on the order: in r²SCAN+U and on the same k-points, another state, with opposed spins and no net moment, has a gap that is 0.09 eV wider."]}, "run_times": {"this_property": ["HSE06 single point (20 atoms, 36 k-points, spin-polarised): 9.0 min on 16 vCPUs (AMD EPYC).", "HSE06 DFPT permittivity and Born charges with their ground state (20 atoms, 36 k-points, spin-polarised): 50 min on 32 vCPUs (AMD EPYC).", "Together these used 29 vCPU-hours."]}}